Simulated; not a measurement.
{"formula": "BaSrSn2Se4", "space_group": "P2/m", "property": "infrared spectrum", "method": {"name": "r²SCAN+rVV10, from the harmonic vibrations at Γ and the Born charges, with the response to a field in r²SCAN", "program": "dft", "known_error": "In our tests of r²SCAN on 200 measured infrared and Raman lines of 41 crystals, half of the frequencies were within 1.6% and nine in ten within 7%, soft ones worst, but no intensity was compared with a measurement."}, "notes": ["By symmetry, the optical modes are 4Ag + 2Bg, seen in Raman spectra alone; and 5Au + 10Bu, seen in infrared spectra alone.", "Only a few kinds of bond are examined in naming a mode's motion, so it may also stretch others.", "The lines are at their harmonic, transverse frequencies, and a negative one is imaginary. Stability away from Γ wasn't calculated. Intensities are areas, averaged over directions and for a mole of the formula as it's written. A relative one has the largest as 100, and is null where symmetry forbids the line. Brackets give the direction of the field that is absorbed. Only the main shares of the kinetic energy are given.", "The values leave out spin–orbit coupling.", "The remaining notes are on the crystal's structure and ground state.", "The gap in r²SCAN+rVV10 is typically 20 to 30% too narrow, by our tests."], "caution": "Some of these results are doubtful; see the notes after them.", "values": {"infrared_active_lines": 15, "strongest_line_cm-1": null, "as_calculated_for_the_unstable_structure": {"strongest_line_cm-1": 117, "its_intensity_km_per_mol": 452, "total_intensity_km_per_mol": 2704, "highest_polar_longitudinal_frequency_cm-1": 183, "lines": [{"frequency_cm-1": -30, "symmetry": "Bu (⊥ b)", "relative_intensity": 9, "raman_active": false, "kinetic_energy": "Sn 49%, Se 36%"}, {"frequency_cm-1": -12, "symmetry": "Au (∥ b)", "relative_intensity": 31, "raman_active": false, "kinetic_energy": "Sn 65%, Se 27%"}, {"frequency_cm-1": 34, "symmetry": "Bu (⊥ b)", "relative_intensity": 90, "raman_active": false, "kinetic_energy": "Sn 68%, Se 16%"}, {"frequency_cm-1": 42, "symmetry": "Au (∥ b)", "relative_intensity": 60, "raman_active": false, "kinetic_energy": "Sn 59%, Ba 25%, Se 16%"}, {"frequency_cm-1": 53, "symmetry": "Au (∥ b)", "relative_intensity": 5, "raman_active": false, "kinetic_energy": "Sn 44%, Se 35%"}, {"frequency_cm-1": 54, "symmetry": "Bu (⊥ b)", "relative_intensity": 1, "raman_active": false, "kinetic_energy": "Sn 46%, Se 32%"}, {"frequency_cm-1": 83, "symmetry": "Bu (⊥ b)", "relative_intensity": 4, "raman_active": false, "kinetic_energy": "Se 41%, Sn 35%, Ba 16%"}, {"frequency_cm-1": 104, "symmetry": "Ag", "relative_intensity": null, "raman_active": true, "kinetic_energy": "Se 100%", "motion": "stretches Sr–Se"}, {"frequency_cm-1": 104, "symmetry": "Bu (⊥ b)", "relative_intensity": 34, "raman_active": false, "kinetic_energy": "Se 41%, Sn 33%, Sr 22%", "motion": "stretches Sr–Se"}, {"frequency_cm-1": 107, "symmetry": "Bg", "relative_intensity": null, "raman_active": true, "kinetic_energy": "Se 100%", "motion": "stretches Sr–Se"}, {"frequency_cm-1": 113, "symmetry": "Bu (⊥ b)", "relative_intensity": 71, "raman_active": false, "kinetic_energy": "Sr 42%, Se 34%, Sn 17%", "motion": "stretches Sr–Se"}, {"frequency_cm-1": 117, "symmetry": "Au (∥ b)", "relative_intensity": 100, "raman_active": false, "kinetic_energy": "Sr 59%, Se 35%", "motion": "stretches Sr–Se"}, {"frequency_cm-1": 119, "symmetry": "Au (∥ b)", "relative_intensity": 23, "raman_active": false, "kinetic_energy": "Se 47%, Ba 42%", "motion": "stretches Ba–Se"}, {"frequency_cm-1": 120, "symmetry": "Bu (⊥ b)", "relative_intensity": 81, "raman_active": false, "kinetic_energy": "Se 58%, Ba 34%", "motion": "stretches Ba–Se"}, {"frequency_cm-1": 123, "symmetry": "Bu (⊥ b)", "relative_intensity": 84, "raman_active": false, "kinetic_energy": "Se 58%, Ba 30%", "motion": "stretches Ba–Se"}, {"frequency_cm-1": 126, "symmetry": "Bg", "relative_intensity": null, "raman_active": true, "kinetic_energy": "Se 100%", "motion": "stretches Ba–Se"}, {"frequency_cm-1": 128, "symmetry": "Ag", "relative_intensity": null, "raman_active": true, "kinetic_energy": "Se 100%", "motion": "stretches Ba–Se"}, {"frequency_cm-1": 136, "symmetry": "Ag", "relative_intensity": null, "raman_active": true, "kinetic_energy": "Se 100%"}, {"frequency_cm-1": 139, "symmetry": "Bu (⊥ b)", "relative_intensity": 2, "raman_active": false, "kinetic_energy": "Sn 48%, Sr 34%, Ba 18%"}, {"frequency_cm-1": 146, "symmetry": "Bu (⊥ b)", "relative_intensity": 3, "raman_active": false, "kinetic_energy": "Sr 48%, Sn 28%, Ba 23%", "motion": "stretches Sr–Se"}, {"frequency_cm-1": 150, "symmetry": "Ag", "relative_intensity": null, "raman_active": true, "kinetic_energy": "Se 100%", "motion": "stretches Ba–Se"}]}}, "structure": {"cell": {"a": 7.642, "b": 4.406, "c": 7.652, "beta": 109.38}, "sites": [["Ba", "1a", 0, 0, 0], ["Sr", "1e", 0.5, 0.5, 0], ["Sn", "1f", 0, 0.5, 0.5], ["Sn", "1g", 0.5, 0, 0.5], ["Se", "2m", 0.2537, 0, 0.74], ["Se", "2n", 0.2622, 0.5, 0.2644]], "relaxed_in": "r²SCAN+rVV10", "starting_structure": "a calculated one from the Alexandria database"}, "ground_state": {"method": "r²SCAN+rVV10", "program": "dft", "energy_above_hull_meV_per_atom": 104, "magnetic_order": "none"}, "notes_on_the_results": {"notes": ["The second strongest line, at 34 cm⁻¹, is 90% as strong as the strongest, so a small error could make them change places. No line or strength counts as a value, since the structure is unstable.", "The Born charges, as means over directions and each element's atoms, are 2.60 for Ba, 2.60 for Sr, 3.85 for Sn and −3.22 for Se. A line's dipole needn't follow from the mean Born charges, since their principal values run from 2.20 to 3.37 for Ba, from 2.24 to 3.28 for Sr and from 2.43 to 4.62 for Sn.", "An imaginary frequency means that in r²SCAN+rVV10 the crystal would distort along that vibration. Moving the atoms along the vibration at 30i cm⁻¹ would lower the space group to Pm."]}, "run_times": {"this_property": ["r²SCAN+rVV10 finite-difference Γ-point phonons with their ground state (8 atoms, 96 k-points): 2.4 min on 16 vCPUs (Intel Xeon).", "r²SCAN DFPT permittivity and Born charges with their ground state (8 atoms, 96 k-points, further k-points of its own for the field's response): 42 s on 16 vCPUs (Intel Xeon).", "Together these used 50 vCPU-minutes."]}}